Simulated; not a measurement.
{"material": "amorphous Ta₈₈Zr₁₂ oxide", "nominal_atomic_percent": {"O": 70.93, "Ta": 25.58, "Zr": 3.49}, "how_its_cells_were_made": "The learned potential PET-MAD-S 1.6 cooled 6 melts of about 102 atoms (starting temperature 4200 to 4500 K) at 91 to 98 K/ps, with its pressure corrected to DFT's, to 45% of their starting temperature, and then to 300 K in a few ps. VASP, in r²SCAN+rVV10 without spin, then relaxed each glass's atoms and volume at 0 K. Springs kept the hot anions from pairing. So fast a quench leaves more disorder than a real glass has, and the composition may really crystallise or unmix.", "cell": "Number 3 of 6. One cell's values scatter about the glass's.", "atoms_in_the_cell": {"O": 73, "Ta": 26, "Zr": 4}, "structure": {"method": "A learned potential's quench, last relaxed in r²SCAN+rVV10 by our DFT code.", "cubic_cell_side_angstrom": 11.27, "positions_angstrom": {"O": [[0.27, 9.16, 6.89], [6.71, 2.75, 2.75], [2.12, 1.75, 4.94], [10.32, 9.83, 2.03], [7.84, 6.23, 9.43], [0.51, 4.33, 7.95], [2.59, 10.41, 5.81], [9.89, 4.73, 10.27], [0.26, 1.03, 2.2], [6.7, 1.83, 7.13], [5.28, 5.87, 1.6], [3.7, 10.21, 0.39], [5.85, 6.99, 7.51], [7.42, 4.52, 7.65], [2.64, 1.16, 10.38], [6.38, 4.37, 10.86], [2.01, 10.85, 8.19], [3.46, 8.04, 2.0], [0.73, 5.33, 1.68], [2.0, 10.14, 2.86], [4.2, 0.74, 6.89], [0.78, 4.35, 4.94], [4.56, 9.68, 4.07], [11.07, 1.55, 9.24], [8.32, 8.35, 2.48], [8.28, 7.13, 5.86], [2.0, 7.07, 6.94], [6.16, 10.35, 6.95], [9.72, 9.95, 9.52], [4.62, 10.51, 9.2], [2.48, 2.42, 7.97], [7.48, 10.23, 3.91], [9.6, 3.3, 2.58], [0.7, 8.16, 1.48], [1.94, 2.89, 2.56], [8.29, 9.62, 0.28], [5.59, 0.71, 4.72], [9.36, 3.17, 8.33], [2.82, 8.66, 9.06], [3.68, 3.43, 0.3], [4.14, 8.82, 6.84], [7.84, 5.62, 2.66], [1.67, 3.89, 10.12], [10.86, 6.36, 6.32], [1.12, 9.94, 10.76], [2.84, 5.74, 0.56], [0.14, 10.8, 4.38], [4.86, 7.01, 10.25], [6.49, 7.53, 4.0], [9.18, 1.46, 5.07], [2.98, 4.61, 6.04], [6.87, 8.89, 9.29], [5.88, 8.9, 1.73], [5.79, 0.02, 1.97], [8.37, 0.63, 1.93], [7.45, 7.17, 0.36], [0.32, 0.93, 6.6], [4.29, 3.02, 3.92], [10.14, 7.82, 10.8], [1.39, 7.57, 3.8], [8.18, 4.01, 5.15], [3.53, 0.68, 2.64], [7.43, 0.45, 9.43], [0.13, 2.98, 0.34], [5.02, 1.94, 9.27], [2.88, 5.43, 3.28], [9.03, 9.68, 5.93], [9.09, 7.73, 8.13], [10.25, 0.18, 0.01], [9.23, 0.62, 7.51], [8.91, 2.28, 10.69], [4.15, 4.59, 9.29], [10.15, 8.22, 4.37]], "Ta": [[7.54, 6.38, 7.52], [5.93, 0.54, 8.32], [3.43, 2.89, 9.63], [2.19, 0.98, 6.84], [1.66, 0.76, 3.3], [10.69, 9.51, 0.15], [1.21, 5.29, 6.54], [8.31, 8.09, 10.22], [4.71, 5.32, 11.03], [2.24, 8.92, 7.26], [10.07, 0.09, 5.85], [9.4, 0.56, 9.5], [1.74, 3.95, 0.91], [7.51, 10.28, 1.94], [0.31, 9.07, 3.27], [10.09, 8.02, 6.55], [1.99, 6.8, 2.11], [11.06, 3.41, 9.58], [6.62, 7.05, 2.07], [2.77, 10.62, 10.08], [8.07, 3.92, 3.32], [5.25, 1.57, 3.19], [2.62, 3.92, 4.29], [4.14, 9.8, 2.19], [8.08, 8.5, 4.34], [4.67, 10.47, 5.78]], "Zr": [[8.05, 4.15, 9.76], [9.89, 1.8, 1.23], [5.02, 8.39, 8.79], [8.37, 2.65, 6.68]]}}, "density": {"method": "The volume that VASP's r²SCAN+rVV10 gave after the learned potential's quench.", "known_error": "It was 4% from the measured density (root mean square) in 45 oxide glasses and dense films.", "g_per_cm3": 7.24}, "thermal_conductivity": {"method": "Calculated by the harmonic theory of Allen and Feldman, in r²SCAN+rVV10 without spin, by our plane-wave PAW DFT code. That relaxed the cell's atoms again at its volume, to 0.003 eV/Å, and found its force constants by perturbation theory, at 500 eV and Γ. They were interpolated to 4×4×4 wavevectors, with the long-ranged forces of the Born charges. A mode's diffusivity sums its couplings to the others by the heat flux, and we gave that sum's delta function a Gaussian's standard deviation of 1.1 meV, which is four spacings of the lower half of the modes. The modes have Bose–Einstein statistics, and the structure is frozen at every temperature. Anharmonicity, the long free paths of sound waves, any electrons' heat and a film's interfaces are left out.", "known_error": "It usually reads low, and it failed its check on films. For about 55 bulk oxide glasses at room temperature, it gave a median 0.8 of the measured value, and 0.65 to 1.1 for eight in ten. About a quarter of those were measured as diffusivities, which we multiplied by our own heat capacities. For 19 oxide and nitride films the median was 0.8 too, but that range was 0.5 to 1.6, and it predicted the changes between one laboratory's films no better than assuming none. In–Zn and In–Ga–Zn oxides read 0.45 to 0.75, and no oxide of Hf or Zr could be checked. Other temperatures are nearly unchecked, and the cold values can be much lower still, as Si₃N₄'s was at 100 K.", "at_300_k_w_per_m_k": 0.697, "along_x_y_and_z_at_300_k_w_per_m_k": [0.668, 0.748, 0.673], "by_temperature_w_per_m_k": {"100 K": 0.351, "150 K": 0.477, "200 K": 0.572, "250 K": 0.643, "300 K": 0.697, "400 K": 0.767, "500 K": 0.809, "600 K": 0.835}}, "dielectric_response": {"method": "Perturbation theory in r²SCAN+rVV10 by our DFT code, on a shifted 2×2×2 mesh, with the ions' part from the harmonic modes at Γ. One soft mode can dominate that part in a cell.", "known_error": "These weren't themselves checked against measurements. In 356 oxide cells both constants were a median 2% above those of a method in VASP, whose static constant erred by about 25% against measured oxides. That one was 1.6 to 1.8 times too high for five of nine films with much La or Zr, and only 0.4 to 0.6 of the four highest measured constants, those of Nb₂O₅, SrTa₂O₆, LaLuO₃ and a bismuth borate.", "electronic_dielectric_constant": 4.26, "static_dielectric_constant": 18.5, "mean_born_charges_e": {"O": -2.47, "Ta": 6.1, "Zr": 5.44}}, "run_times": ["r²SCAN+rVV10 relaxation, perturbation theory with a field and Allen–Feldman sums in our DFT code (103 atoms): 628 s on 16 vCPUs (AMD EPYC)."]}